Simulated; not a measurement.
{"formula": "PaPt6In", "space_group": "P4/mmm", "property": "optical response and colour of a metal", "method": {"name": "r²SCAN", "program": "dft", "known_error": "In our tests on 21 metals, its reflectance near 633 nm missed the measured one by 4 percentage points in the median, but by 19 to 28 in copper, TiN and AuAl₂, and in an earlier test by 38 in VN."}, "notes": ["The spectrum is that of independent particles, without local fields or spin–orbit coupling. The free electrons' damping isn't calculated, but taken as 0.1 eV. The transitions between bands are smeared by 0.1 eV, and their lifetimes, which would smooth peaks and dips, are left out.", "A reflectance is a flat surface's at normal incidence, and the colour is that of its mirror reflection in daylight. They and ε are means over polarisations. The film is free-standing and has that mean ε, and the sunlight is AM1.5G. The sphere is far smaller than the wavelength, and a value for a range is a mean over photon energy.", "Correlation, which makes the electrons of a narrow f band heavier, is left out, so the real plasma energies are probably lower. r²SCAN misplaces the f levels of Pa, so the transitions from or to them are unreliable.", "The lowest plasmon is taken as the first energy at which ε₁ rises through zero with an ε₂ under 2, or under 5 if that zero is sharp. The strongest peak of energy loss can lie far higher. Over 8 eV ε₁ often grazes zero, so the plasmon can be many eV wide, and another zero could have counted. Its energy hasn't been tested against measurement.", "The remaining notes are on the crystal's structure and ground state.", "Few compounds of Pa have been made, so a missing competing phase is likelier than usual.", "DFT can miss strong correlation in the 5f bands of protactinium, so the real states at the Fermi level may be quite different."], "structure": {"cell": {"a": 4.099, "c": 8.123}, "sites": [["Pa", "1a", 0, 0, 0], ["Pt", "1c", 0.5, 0.5, 0], ["Pt", "1d", 0.5, 0.5, 0.5], ["Pt", "4i", 0, 0.5, 0.249], ["In", "1b", 0, 0, 0.5]], "relaxed_in": "r²SCAN", "starting_structure": "a calculated one from the Alexandria database"}, "values": {"unscreened_plasma_energy_of_free_electrons_eV": 1.26, "least_unscreened_plasma_energy_over_polarisations_eV": 1.04, "polarisation_of_plasmon_and_onset": "across c", "lowest_plasmon_eV": 13.61, "interband_onset_eV": null, "reflectance_percent": {"450 nm": 59, "550 nm": 57, "633 nm": 57, "650 nm": 57}, "permittivity_at_633_nm": {"ε1": 13, "ε2": 32}, "interband_ε2": {"0.5 eV": 13, "0.75 eV": 20, "1 eV": 30, "1.25 eV": 34, "1.5 eV": 34, "2 eV": 31, "3 eV": 22, "5 eV": 13}, "colour_CIELAB": {"L*": 81, "a*": -1, "b*": -1, "C*": 1}, "sunlight_absorbed_by_an_opaque_piece_percent": 43, "daylight_through_a_10_nm_film_percent": 13, "width_of_hyperbolic_range_eV": 0.0, "absorption_of_a_small_sphere_in_water_um2_per_um3": {"400 to 700 nm": 8.6, "700 to 1350 nm": 2.4}, "mean_interband_ε2_from_800_to_2500_nm": 27}, "ground_state": {"method": "r²SCAN", "program": "dft", "energy_above_hull_meV_per_atom": 0, "magnetic_order": "none"}, "notes_on_the_results": {"notes": ["The free electrons' plasma energy is 1.26 eV (1.4 across c and 1.0 along c). The plasmon is given for light polarised across c, where the crystal conducts best. That polarisation's ε₁ first rises through zero at 0.15 eV, but with an ε₂ of 46 that is too damped to count as a plasmon. The lowest zero that is sharp, or has little loss, is the plasmon at 13.61 eV.", "Up to 8 eV, the mean ε₂ of the transitions between bands has a local peak of 35 at 1.4 eV. For light polarised across c, the ε₂ of the transitions between bands is already over 1 at 0.3 eV, the lowest energy that is looked at, so no onset is given. A clear window, in which it stays under 1 just above the plasmon, is looked for only where the plasmon lies under 5 eV.", "At 633 nm, depending on the polarisation, it reflects 60% across c and 51% along c, a contrast of 9 points.", "The absorption of a small sphere of it in water has no strong, clear peak between 0.5 and 5 eV, but rises to 39 μm² per μm³ by 5 eV. The sphere's plasmon needs ε₁ near −3.5 and a small ε₂.", "From 4.71 eV to 5.26 eV, ε₁ is negative for one polarisation and positive for another, and that is the widest of several such stretches. But to count as hyperbolic it has to be larger in size than ε₂ in both, and no such range is 0.05 eV wide. Within that stretch it comes nearest at 5.08 eV, where ε is −2.1 + 13i across c and 1.6 + 12i along c."]}, "run_times": {"this_property": ["r²SCAN single point with independent-particle optics (8 atoms, 432 k-points, 151 bands, k·p interpolation between the k-points): 3.2 min on 4 vCPUs (Intel Xeon)."]}}